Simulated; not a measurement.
{"formula": "Ba9Ta2(N3)N9", "space_group": "P-1", "property": "Bader charges", "method": {"name": "r²SCAN, with Bader's analysis of the density", "program": "our DFT code", "known_error": "In our tests on over 100 crystals, our DFT code's and VASP's mean charges of an element differed by 0.01 e in the median, and by about 0.3 e at most, in perchlorates, where our DFT code's match a calculation with all the electrons."}, "notes": ["Sites are numbered by element in the order of the structure's list, and are given only where an element's atoms differ by 0.05 e or more.", "A Bader charge is not an oxidation state: in a salt it's usually smaller, and in an alloy it also counts how the atoms share the space.", "Our own script averages the atoms' charges, and gives any maximum of the density on a bond between two like atoms of a non-metal or metalloid to those atoms.", "The values leave out spin–orbit coupling.", "The remaining notes are on the crystal's structure and ground state.", "r²SCAN makes azides too stable beside N₂. So an azide can seem stable though the real one would release energy by giving off N₂.", "The gap in r²SCAN is typically 20 to 30% too narrow, by our tests."], "structure": {"cell": {"a": 8.075, "b": 9.689, "c": 12.735, "alpha": 76.99, "beta": 85.94, "gamma": 88.34}, "sites": [["Ba", "2i", 0.0118, 0.1652, 0.0863], ["Ba", "2i", 0.031, 0.8775, 0.3741], ["Ba", "2i", 0.0438, 0.5752, 0.2358], ["Ba", "2i", 0.2329, 0.8007, 0.6499], ["Ba", "2i", 0.2446, 0.4813, 0.4991], ["Ba", "2i", 0.3274, 0.9105, 0.1209], ["Ba", "2i", 0.4765, 0.2449, 0.1249], ["Ba", "2i", 0.4878, 0.4374, 0.7653], ["Ba", "2i", 0.4916, 0.1196, 0.6097], ["Ta", "2i", 0.2285, 0.1389, 0.84], ["Ta", "2i", 0.2375, 0.197, 0.3783], ["N", "2i", 0.0056, 0.8635, 0.116], ["N", "2i", 0.0491, 0.3227, 0.4084], ["N", "2i", 0.1787, 0.5739, 0.8868], ["N", "2i", 0.2281, 0.1216, 0.2469], ["N", "2i", 0.2319, 0.5524, 0.9728], ["N", "2i", 0.2368, 0.0305, 0.497], ["N", "2i", 0.2521, 0.2936, 0.7111], ["N", "2i", 0.2856, 0.69, 0.324], ["N", "2i", 0.2901, 0.535, 0.0572], ["N", "2i", 0.2927, 0.9559, 0.8038], ["N", "2i", 0.3569, 0.177, 0.9555], ["N", "2i", 0.4447, 0.2985, 0.378]], "relaxed_in": "r²SCAN", "starting_structure": "a calculated one from the Alexandria database"}, "values": {"mean_charges_e": {"Ba": 1.37, "Ta": 2.28, "N": -1.4}, "charges_of_unlike_sites_e": {"Ba1": 1.39, "Ba2": 1.37, "Ba3": 1.39, "Ba4": 1.37, "Ba5": 1.34, "Ba6": 1.37, "Ba7": 1.37, "Ba8": 1.31, "Ba9": 1.37, "N1": -1.72, "N2": -1.79, "N3": -0.32, "N4": -1.76, "N5": -0.28, "N6": -1.74, "N7": -1.75, "N8": -1.82, "N9": -0.34, "N10": -1.78, "N11": -1.77, "N12": -1.77}, "mean_basin_volumes_Å3": {"Ba": 26.5, "Ta": 12.8, "N": 18.4}}, "ground_state": {"method": "r²SCAN", "program": "our DFT code", "energy_above_hull_meV_per_atom": 44, "magnetic_order": "none"}, "run_times": {"this_property": ["Our DFT code, r²SCAN single point with Bader charges (46 atoms, 48 k-points): 33 s on 16 vCPUs (AMD EPYC)."]}}